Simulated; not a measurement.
{"material": "amorphous Ga₂Sr₂O₅ on Si", "family": "amorphous insulators on silicon, germanium and other cubic channels", "design": {"channel": "Si", "host": "Ga", "guest": "Sr", "share": 0.5, "nitrogen": 0}, "what": "one periodic stack of amorphous Ga₂Sr₂O₅ and Si(001), with two interfaces", "formula": "Ga28Sr28O86Si88", "method": "A stack is periodic, with two abrupt interfaces on Si(001), and has no native oxide, interlayer, hydrogen or fixed charge. The insulator has just enough extra anions to take the electrons of the faces' cut bonds. The insulator was melted and quenched between the faces by the learned potential PET-MAD, with every mass set to 25 u, under restraints that keep the channel whole, its back bonds free of anions, the anions apart and the film unpolarised. Then r²SCAN relaxed it for up to about eight steps at one k-point, with the channel's inner planes held, and lined up the two sides by the potentials at their atoms. The insulator's edges are medians over 6 cells of the glass alone, which PET-MAD quenched and r²SCAN relaxed. They are from PBE0 with 1/ε∞ of exact exchange, in one snapshot of PET-MAD's zero-point and 300 K vibrations. The channel's edges are HSE06's at r²SCAN's lattice, with the valence edge raised as spin–orbit coupling raises r²SCAN's. The code is our DFT code, but for the channel's lattice and spin–orbit shift and the glass's ε∞, which are VASP's.", "check_against_measurements": {"summary": "This method failed its check, against internal photoemission from one group on 12 channels and photoemission from seven groups on silicon. Between channels, a change in the insulator's conduction edge over the channel's valence edge was 0.68 eV off (root mean square), where 0.5 was allowed and predicting no change gives 0.70. A change of insulator was 0.69 eV off for electrons, against 0.64, and 0.87 for holes, against 0.92. Without silica, both were about twice as far off as predicting no change. Against internal photoemission, the conduction edges of insulators other than silica lay 0.5 eV too low on silicon, on average, and 0.5 eV too high on germanium. Barriers for holes were 0.7 eV too high on average, and Al₂O₃'s and HfO₂'s on silicon 0.9 to 2.3 eV too high. Nine of the alloy channels weren't compared, SiGe among them. The channel's gap, which the barrier for electrons subtracts, is unchecked, as are the density, the permittivity and the bonds.", "properties": {}}, "caveats": ["The potential feels no long-range field, and it sets where the ions near the interface end up, and so the interface's dipole. Melting eight pairs again in r²SCAN moved their mean barriers by up to 0.7 eV, and the standard errors leave that out.", "A stack has a gap if r²SCAN gives it over 0.3 eV at its one k-point. The others are averaged in, and the mean is unsound if they are the majority.", "By our own rule, a cell is partly crystallised if its cations' strongest Bragg peak is over half a perfect crystal's. Glassy ones have 0.15 to 0.4 of it, and some lie between.", "The hybrid's gaps of these glasses can miss those of real films by about 2 eV either way. Silica's is 9.9 eV against a measured 8.9 (Afanas'ev and Stesmans, 2000)."], "this_stack": {"electron_barrier_ev": 0.061, "hole_barrier_ev": 4.081, "r2scan_gap_at_one_k_point_ev": 0.738}, "mean_of_all_stacks": {"electron_barrier_ev": 0.602, "hole_barrier_ev": 3.541, "percent_with_a_gap": 90.0}, "partly_crystallised": false, "strongest_bragg_peak_of_the_cations": 0.164, "mean_atom_of_the_channel_faces": {"bonds_to_insulator_anions": 2.0, "bonds_to_insulator_cations": 0.0, "bonds_along_the_face": 0.0, "share_with_under_four_bonds": 0.0}, "largest_force_left_ev_angstrom": 0.072, "quench_ps": 13.8, "structure_from_learned_potential": {"lattice_angstrom": [[10.88, 0.0, 0.0], [0.0, 10.88, 0.0], [0.0, 0.0, 34.836]], "sites_fractional": [["Si", 0.0137, 0.0234, 0.3915], ["Si", 0.2246, 0.23, 0.3901], ["Si", 0.9785, 0.4839, 0.393], ["Si", 0.267, 0.7746, 0.392], ["Si", 0.4807, 0.9823, 0.3877], ["Si", 0.7682, 0.2747, 0.3917], ["Si", 0.5177, 0.5203, 0.3902], ["Si", 0.7212, 0.7324, 0.3899], ["Si", 0.121, 0.3782, 0.3527], ["Si", 0.3727, 0.1282, 0.3513], ["Si", 0.1202, 0.8764, 0.3528], ["Si", 0.3721, 0.6276, 0.3526], ["Si", 0.626, 0.3786, 0.3517], ["Si", 0.8716, 0.1283, 0.3524], ["Si", 0.6211, 0.8733, 0.3496], ["Si", 0.871, 0.6249, 0.3529], ["Si", 0.999, 0.2508, 0.3127], ["Si", 0.2479, 0.9994, 0.3126], ["Si", 0.9985, 0.7487, 0.3136], ["Si", 0.2488, 0.5006, 0.3135], ["Si", 0.5011, 0.2514, 0.313], ["Si", 0.7496, 0.0009, 0.3129], ["Si", 0.4964, 0.7482, 0.3116], ["Si", 0.751, 0.5005, 0.3121], ["Si", 0.125, 0.125, 0.2733], ["Si", 0.375, 0.375, 0.2733], ["Si", 0.125, 0.625, 0.2733], ["Si", 0.375, 0.875, 0.2733], ["Si", 0.625, 0.125, 0.2733], ["Si", 0.875, 0.375, 0.2733], ["Si", 0.625, 0.625, 0.2733], ["Si", 0.875, 0.875, 0.2733], ["Si", 0.0, 0.0, 0.2342], ["Si", 0.25, 0.25, 0.2342], ["Si", 0.0, 0.5, 0.2342], ["Si", 0.25, 0.75, 0.2342], ["Si", 0.5, 0.0, 0.2342], ["Si", 0.75, 0.25, 0.2342], ["Si", 0.5, 0.5, 0.2342], ["Si", 0.75, 0.75, 0.2342], ["Si", 0.125, 0.375, 0.1952], ["Si", 0.375, 0.125, 0.1952], ["Si", 0.125, 0.875, 0.1952], ["Si", 0.375, 0.625, 0.1952], ["Si", 0.625, 0.375, 0.1952], ["Si", 0.875, 0.125, 0.1952], ["Si", 0.625, 0.875, 0.1952], ["Si", 0.875, 0.625, 0.1952], ["Si", 0.0, 0.25, 0.1562], ["Si", 0.25, 0.0, 0.1562], ["Si", 0.0, 0.75, 0.1562], ["Si", 0.25, 0.5, 0.1562], ["Si", 0.5, 0.25, 0.1562], ["Si", 0.75, 0.0, 0.1562], ["Si", 0.5, 0.75, 0.1562], ["Si", 0.75, 0.5, 0.1562], ["Si", 0.125, 0.125, 0.1171], ["Si", 0.375, 0.375, 0.1171], ["Si", 0.125, 0.625, 0.1171], ["Si", 0.375, 0.875, 0.1171], ["Si", 0.625, 0.125, 0.1171], ["Si", 0.875, 0.375, 0.1171], ["Si", 0.625, 0.625, 0.1171], ["Si", 0.875, 0.875, 0.1171], ["Si", 0.0047, 0.9971, 0.0782], ["Si", 0.2532, 0.247, 0.0777], ["Si", 0.0013, 0.499, 0.0768], ["Si", 0.2512, 0.7495, 0.0764], ["Si", 0.5031, 0.9978, 0.0766], ["Si", 0.7531, 0.2475, 0.0762], ["Si", 0.5026, 0.4963, 0.0776], ["Si", 0.7529, 0.7484, 0.0778], ["Si", 0.1281, 0.3713, 0.0385], ["Si", 0.3777, 0.1221, 0.0372], ["Si", 0.1309, 0.8799, 0.0366], ["Si", 0.3802, 0.6232, 0.0382], ["Si", 0.6269, 0.3721, 0.0366], ["Si", 0.8857, 0.1218, 0.0381], ["Si", 0.6321, 0.8734, 0.0376], ["Si", 0.8775, 0.6254, 0.0372], ["Si", 0.0283, 0.2263, 0.9973], ["Si", 0.2395, 0.0207, 0.9943], ["Si", 0.9867, 0.7723, 0.9985], ["Si", 0.2726, 0.4777, 0.9999], ["Si", 0.4821, 0.2634, 0.9968], ["Si", 0.7797, 0.9805, 0.9989], ["Si", 0.5252, 0.7281, 0.9991], ["Si", 0.7312, 0.519, 0.9977], ["Ga", 0.8078, 0.1359, 0.8512], ["O", 0.0662, 0.2901, 0.5001], ["O", 0.3338, 0.8559, 0.805], ["O", 0.4693, 0.7809, 0.9606], ["O", 0.2212, 0.7347, 0.4343], ["Sr", 0.7518, 0.2529, 0.9373], ["O", 0.8132, 0.1465, 0.5138], ["O", 0.0831, 0.0794, 0.5916], ["O", 0.6872, 0.839, 0.8978], ["O", 0.9567, 0.4104, 0.6058], ["Sr", 0.5357, 0.9759, 0.931], ["Ga", 0.3271, 0.7017, 0.8317], ["Ga", 0.1243, 0.2565, 0.7085], ["O", 0.1016, 0.421, 0.6961], ["O", 0.0526, 0.9069, 0.7835], ["O", 0.1239, 0.1228, 0.3978], ["O", 0.4377, 0.2569, 0.6652], ["O", 0.7834, 0.4664, 0.9581], ["Ga", 0.7297, 0.2863, 0.7015], ["O", 0.1079, 0.1485, 0.6677], ["Sr", 0.8182, 0.5204, 0.8384], ["O", 0.6646, 0.6205, 0.7429], ["O", 0.4193, 0.0107, 0.7381], ["O", 0.4197, 0.5721, 0.8062], ["O", 0.3738, 0.3688, 0.9875], ["O", 0.4605, 0.458, 0.4276], ["O", 0.4353, 0.4826, 0.7278], ["Ga", 0.5093, 0.4791, 0.8444], ["O", 0.9656, 0.9829, 0.433], ["O", 0.6192, 0.6269, 0.4012], ["Ga", 0.6602, 0.5747, 0.5555], ["Sr", 0.7482, 0.0033, 0.458], ["O", 0.2742, 0.2759, 0.7367], ["Sr", 0.3777, 0.0618, 0.5607], ["Sr", 0.5623, 0.9537, 0.788], ["O", 0.0021, 0.3866, 0.801], ["Sr", 0.9972, 0.5002, 0.9419], ["O", 0.6155, 0.4267, 0.8015], ["O", 0.9012, 0.8642, 0.5056], ["Sr", 0.2557, 0.5124, 0.454], ["O", 0.4304, 0.8027, 0.8713], ["Ga", 0.3215, 0.9294, 0.8561], ["O", 0.8806, 0.8739, 0.9842], ["O", 0.275, 0.6176, 0.8756], ["O", 0.614, 0.575, 0.8704], ["Sr", 0.0236, 0.0603, 0.5213], ["Ga", 0.834, 0.4913, 0.631], ["Sr", 0.3855, 0.9173, 0.4756], ["Ga", 0.9215, 0.2641, 0.7748], ["O", 0.4083, 0.7444, 0.6818], ["O", 0.3487, 0.3467, 0.4971], ["O", 0.9719, 0.2826, 0.9589], ["Ga", 0.8199, 0.8231, 0.5479], ["O", 0.3014, 0.6779, 0.6085], ["Ga", 0.0493, 0.7374, 0.7807], ["O", 0.0394, 0.7234, 0.9579], ["O", 0.5465, 0.0685, 0.5123], ["Ga", 0.6783, 0.1073, 0.5429], ["O", 0.016, 0.1793, 0.7416], ["O", 0.1564, 0.6418, 0.8115], ["Sr", 0.3039, 0.3293, 0.9187], ["O", 0.8759, 0.3763, 0.4049], ["Ga", 0.6477, 0.27, 0.7802], ["O", 0.4816, 0.5434, 0.5525], ["Sr", 0.9825, 0.7633, 0.4484], ["Sr", 0.5991, 0.6388, 0.6758], ["O", 0.8909, 0.6691, 0.7827], ["Ga", 0.0534, 0.9879, 0.8321], ["Sr", 0.5358, 0.0536, 0.6833], ["O", 0.1352, 0.3991, 0.8743], ["O", 0.6612, 0.7488, 0.555], ["O", 0.3866, 0.0805, 0.8647], ["O", 0.2509, 0.0815, 0.5001], ["Ga", 0.5992, 0.7456, 0.867], ["O", 0.8826, 0.2809, 0.868], ["Sr", 0.2677, 0.7454, 0.9353], ["Ga", 0.1009, 0.0008, 0.6386], ["O", 0.1116, 0.68, 0.7332], ["O", 0.3607, 0.8243, 0.5358], ["O", 0.3739, 0.8802, 0.401], ["Sr", 0.3004, 0.1251, 0.786], ["Sr", 0.8577, 0.3432, 0.4825], ["O", 0.7057, 0.8071, 0.6404], ["Ga", 0.3446, 0.6763, 0.5571], ["O", 0.1399, 0.1316, 0.9841], ["O", 0.7873, 0.1752, 0.7978], ["Sr", 0.9026, 0.9951, 0.7211], ["O", 0.4497, 0.3423, 0.8668], ["Ga", 0.5392, 0.537, 0.7662], ["O", 0.76, 0.1364, 0.6817], ["Ga", 0.3498, 0.4266, 0.543], ["Sr", 0.4983, 0.2458, 0.4542], ["Sr", 0.2153, 0.4877, 0.7616], ["O", 0.2662, 0.2735, 0.4328], ["O", 0.6481, 0.192, 0.587], ["O", 0.1039, 0.152, 0.8253], ["O", 0.7318, 0.042, 0.9601], ["Sr", 0.9015, 0.5343, 0.7236], ["O", 0.7438, 0.4245, 0.6721], ["Sr", 0.1503, 0.6298, 0.6654], ["Ga", 0.3582, 0.8116, 0.6365], ["O", 0.7187, 0.2291, 0.4331], ["Ga", 0.874, 0.7817, 0.6335], ["O", 0.2164, 0.8898, 0.6546], ["O", 0.7862, 0.5155, 0.5259], ["O", 0.7298, 0.8878, 0.7455], ["O", 0.524, 0.1761, 0.8028], ["Ga", 0.0394, 0.2932, 0.847], ["O", 0.7436, 0.9629, 0.573], ["O", 0.2365, 0.5565, 0.5351], ["O", 0.4756, 0.9182, 0.6136], ["O", 0.7741, 0.7963, 0.4275], ["O", 0.9096, 0.6301, 0.6573], ["O", 0.2225, 0.5165, 0.9577], ["Ga", 0.2176, 0.2391, 0.4859], ["O", 0.7994, 0.3462, 0.7471], ["O", 0.519, 0.2169, 0.9544], ["O", 0.9182, 0.742, 0.5833], ["Sr", 0.2855, 0.8487, 0.7303], ["O", 0.6398, 0.7582, 0.8144], ["O", 0.0294, 0.5373, 0.4331], ["O", 0.3374, 0.3088, 0.5795], ["Ga", 0.4238, 0.3172, 0.7128], ["Ga", 0.1212, 0.5683, 0.8609], ["O", 0.5303, 0.0312, 0.4286], ["O", 0.2945, 0.9675, 0.9555], ["O", 0.9714, 0.6144, 0.8785], ["Ga", 0.7407, 0.7468, 0.7727], ["Sr", 0.5352, 0.3535, 0.6122], ["O", 0.9486, 0.9252, 0.6517], ["Sr", 0.842, 0.1258, 0.6176], ["O", 0.6274, 0.6231, 0.9887], ["O", 0.6861, 0.5337, 0.607], ["Ga", 0.6248, 0.8573, 0.5967], ["Sr", 0.1484, 0.2895, 0.6158], ["O", 0.1582, 0.9072, 0.8663], ["O", 0.6595, 0.1427, 0.8769], ["Sr", 0.8981, 0.8388, 0.9077], ["Ga", 0.5134, 0.189, 0.8555], ["O", 0.9007, 0.9972, 0.855], ["Sr", 0.9946, 0.5491, 0.553], ["O", 0.5821, 0.2594, 0.73]]}, "structure_after_r2scan": {"lattice_angstrom": [[10.88, 0.0, 0.0], [0.0, 10.88, 0.0], [0.0, 0.0, 34.836]], "sites_fractional": [["Si", 0.0131, 0.0227, 0.3934], ["Si", 0.2208, 0.2295, 0.391], ["Si", 0.9791, 0.4819, 0.3936], ["Si", 0.2666, 0.7739, 0.3915], ["Si", 0.4774, 0.9825, 0.3871], ["Si", 0.7674, 0.2773, 0.3916], ["Si", 0.5193, 0.5219, 0.39], ["Si", 0.7197, 0.7331, 0.3907], ["Si", 0.1206, 0.3778, 0.353], ["Si", 0.3705, 0.1303, 0.3518], ["Si", 0.1186, 0.8769, 0.3536], ["Si", 0.3719, 0.6272, 0.3527], ["Si", 0.626, 0.38, 0.3516], ["Si", 0.8707, 0.1272, 0.3537], ["Si", 0.6207, 0.8739, 0.35], ["Si", 0.8714, 0.6258, 0.354], ["Si", 0.9981, 0.2494, 0.313], ["Si", 0.2471, 0.9997, 0.3129], ["Si", 0.9983, 0.7486, 0.3137], ["Si", 0.2489, 0.5, 0.3133], ["Si", 0.5008, 0.2516, 0.313], ["Si", 0.7498, 0.0007, 0.313], ["Si", 0.4965, 0.7484, 0.3116], ["Si", 0.7521, 0.5013, 0.3122], ["Si", 0.125, 0.125, 0.2733], ["Si", 0.375, 0.375, 0.2733], ["Si", 0.125, 0.625, 0.2733], ["Si", 0.375, 0.875, 0.2733], ["Si", 0.625, 0.125, 0.2733], ["Si", 0.875, 0.375, 0.2733], ["Si", 0.625, 0.625, 0.2733], ["Si", 0.875, 0.875, 0.2733], ["Si", 0.0, 0.0, 0.2342], ["Si", 0.25, 0.25, 0.2342], ["Si", 0.0, 0.5, 0.2342], ["Si", 0.25, 0.75, 0.2342], ["Si", 0.5, 0.0, 0.2342], ["Si", 0.75, 0.25, 0.2342], ["Si", 0.5, 0.5, 0.2342], ["Si", 0.75, 0.75, 0.2342], ["Si", 0.125, 0.375, 0.1952], ["Si", 0.375, 0.125, 0.1952], ["Si", 0.125, 0.875, 0.1952], ["Si", 0.375, 0.625, 0.1952], ["Si", 0.625, 0.375, 0.1952], ["Si", 0.875, 0.125, 0.1952], ["Si", 0.625, 0.875, 0.1952], ["Si", 0.875, 0.625, 0.1952], ["Si", 0.0, 0.25, 0.1562], ["Si", 0.25, 0.0, 0.1562], ["Si", 0.0, 0.75, 0.1562], ["Si", 0.25, 0.5, 0.1562], ["Si", 0.5, 0.25, 0.1562], ["Si", 0.75, 0.0, 0.1562], ["Si", 0.5, 0.75, 0.1562], ["Si", 0.75, 0.5, 0.1562], ["Si", 0.125, 0.125, 0.1171], ["Si", 0.375, 0.375, 0.1171], ["Si", 0.125, 0.625, 0.1171], ["Si", 0.375, 0.875, 0.1171], ["Si", 0.625, 0.125, 0.1171], ["Si", 0.875, 0.375, 0.1171], ["Si", 0.625, 0.625, 0.1171], ["Si", 0.875, 0.875, 0.1171], ["Si", 0.004, 0.9974, 0.0784], ["Si", 0.2526, 0.2476, 0.078], ["Si", 0.0007, 0.4989, 0.0772], ["Si", 0.2507, 0.7497, 0.0772], ["Si", 0.5017, 0.9989, 0.0768], ["Si", 0.7518, 0.2483, 0.0768], ["Si", 0.5023, 0.4961, 0.0782], ["Si", 0.7516, 0.749, 0.0777], ["Si", 0.126, 0.3709, 0.0388], ["Si", 0.3761, 0.1232, 0.0374], ["Si", 0.131, 0.8786, 0.0374], ["Si", 0.3788, 0.6234, 0.0396], ["Si", 0.6254, 0.372, 0.0371], ["Si", 0.8825, 0.1228, 0.0391], ["Si", 0.6277, 0.8734, 0.0378], ["Si", 0.8761, 0.6237, 0.0377], ["Si", 0.0256, 0.2246, 0.9985], ["Si", 0.2373, 0.0202, 0.9958], ["Si", 0.9855, 0.7714, 0.0004], ["Si", 0.2715, 0.4797, 0.0019], ["Si", 0.4794, 0.2658, 0.9976], ["Si", 0.7773, 0.9801, 0.0005], ["Si", 0.5214, 0.7258, 0.9998], ["Si", 0.7286, 0.5187, 0.9986], ["Ga", 0.8067, 0.1284, 0.8508], ["O", 0.0729, 0.2841, 0.5094], ["O", 0.3307, 0.8231, 0.8003], ["O", 0.462, 0.7754, 0.9611], ["O", 0.2235, 0.7342, 0.4347], ["Sr", 0.7503, 0.2505, 0.9382], ["O", 0.8215, 0.1335, 0.5088], ["O", 0.0537, 0.0688, 0.5884], ["O", 0.6751, 0.8285, 0.8988], ["O", 0.9857, 0.4708, 0.6083], ["Sr", 0.5328, 0.972, 0.9343], ["Ga", 0.3274, 0.6768, 0.8298], ["Ga", 0.1268, 0.2607, 0.702], ["O", 0.0905, 0.4263, 0.6984], ["O", 0.0454, 0.8992, 0.7839], ["O", 0.1222, 0.1225, 0.4016], ["O", 0.4634, 0.2399, 0.6632], ["O", 0.78, 0.4654, 0.9588], ["Ga", 0.7351, 0.2759, 0.699], ["O", 0.1069, 0.172, 0.6574], ["Sr", 0.8197, 0.5171, 0.8391], ["O", 0.6689, 0.6146, 0.7418], ["O", 0.4054, 0.014, 0.7404], ["O", 0.4213, 0.552, 0.8026], ["O", 0.3727, 0.3727, 0.9876], ["O", 0.4622, 0.4581, 0.4276], ["O", 0.4428, 0.4822, 0.7222], ["Ga", 0.5164, 0.4631, 0.84], ["O", 0.9672, 0.9819, 0.4359], ["O", 0.6191, 0.6276, 0.4034], ["Ga", 0.6608, 0.5709, 0.5563], ["Sr", 0.7405, 0.0106, 0.4514], ["O", 0.28, 0.2811, 0.7295], ["Sr", 0.3881, 0.0714, 0.5583], ["Sr", 0.546, 0.9436, 0.7885], ["O", 0.0002, 0.3807, 0.8016], ["Sr", 0.9948, 0.4999, 0.9448], ["O", 0.6285, 0.4213, 0.7987], ["O", 0.933, 0.8141, 0.5105], ["Sr", 0.2598, 0.5114, 0.4505], ["O", 0.4226, 0.7866, 0.8687], ["Ga", 0.3195, 0.9098, 0.8486], ["O", 0.8784, 0.8729, 0.9871], ["O", 0.2776, 0.594, 0.8747], ["O", 0.6069, 0.5621, 0.8699], ["Sr", 0.0256, 0.0384, 0.5164], ["Ga", 0.8371, 0.5051, 0.6306], ["Sr", 0.3803, 0.9111, 0.4745], ["Ga", 0.9412, 0.2489, 0.774], ["O", 0.4378, 0.7942, 0.6809], ["O", 0.3491, 0.3486, 0.4975], ["O", 0.967, 0.281, 0.9603], ["Ga", 0.824, 0.8164, 0.5487], ["O", 0.3091, 0.6818, 0.6118], ["Ga", 0.0499, 0.7297, 0.7801], ["O", 0.035, 0.7253, 0.9588], ["O", 0.5496, 0.074, 0.5103], ["Ga", 0.6863, 0.1086, 0.5388], ["O", 0.0375, 0.1713, 0.7386], ["O", 0.1532, 0.6274, 0.8108], ["Sr", 0.3203, 0.3732, 0.9164], ["O", 0.8765, 0.3754, 0.4062], ["Ga", 0.6676, 0.263, 0.7775], ["O", 0.4837, 0.5399, 0.555], ["Sr", 0.9831, 0.7573, 0.4445], ["Sr", 0.6076, 0.6568, 0.6752], ["O", 0.8893, 0.6661, 0.7836], ["Ga", 0.0481, 0.9812, 0.8321], ["Sr", 0.5372, 0.0267, 0.6848], ["O", 0.1319, 0.388, 0.8754], ["O", 0.6645, 0.7439, 0.5553], ["O", 0.393, 0.0586, 0.8479], ["O", 0.2522, 0.08, 0.5004], ["Ga", 0.5922, 0.7336, 0.8671], ["O", 0.8758, 0.2756, 0.8686], ["Sr", 0.26, 0.7493, 0.9349], ["Ga", 0.0976, 0.0105, 0.6365], ["O", 0.1096, 0.6798, 0.7317], ["O", 0.3629, 0.8181, 0.5355], ["O", 0.3731, 0.8792, 0.4011], ["Sr", 0.2942, 0.1412, 0.7832], ["Sr", 0.8659, 0.34, 0.483], ["O", 0.7021, 0.8369, 0.6395], ["Ga", 0.3474, 0.6749, 0.5595], ["O", 0.1331, 0.1261, 0.9857], ["O", 0.8039, 0.1625, 0.7969], ["Sr", 0.8971, 0.9901, 0.7249], ["O", 0.4494, 0.3271, 0.8612], ["Ga", 0.5444, 0.5239, 0.7624], ["O", 0.7586, 0.1205, 0.6832], ["Ga", 0.3514, 0.426, 0.5435], ["Sr", 0.4961, 0.2472, 0.4521], ["Sr", 0.221, 0.4914, 0.7553], ["O", 0.2598, 0.2768, 0.4342], ["O", 0.6607, 0.1944, 0.5829], ["O", 0.0869, 0.1474, 0.8222], ["O", 0.7326, 0.0361, 0.96], ["Sr", 0.8961, 0.5255, 0.7257], ["O", 0.7654, 0.4094, 0.6692], ["Sr", 0.1165, 0.6082, 0.6571], ["Ga", 0.3603, 0.8253, 0.6353], ["O", 0.716, 0.2331, 0.4333], ["Ga", 0.8676, 0.794, 0.6373], ["O", 0.2216, 0.9094, 0.652], ["O", 0.7886, 0.5087, 0.5289], ["O", 0.7185, 0.8811, 0.7453], ["O", 0.5425, 0.1717, 0.7987], ["Ga", 0.0327, 0.2878, 0.848], ["O", 0.7442, 0.9602, 0.5677], ["O", 0.2364, 0.5546, 0.5403], ["O", 0.4745, 0.9254, 0.6082], ["O", 0.7714, 0.798, 0.4288], ["O", 0.8807, 0.6439, 0.6635], ["O", 0.2216, 0.5267, 0.9601], ["Ga", 0.2181, 0.2394, 0.4873], ["O", 0.8134, 0.3251, 0.7452], ["O", 0.5208, 0.2191, 0.9554], ["O", 0.9157, 0.7491, 0.5888], ["Sr", 0.2749, 0.8527, 0.7263], ["O", 0.6378, 0.7489, 0.8149], ["O", 0.0309, 0.5299, 0.4349], ["O", 0.3382, 0.3043, 0.5792], ["Ga", 0.4347, 0.3123, 0.7082], ["Ga", 0.119, 0.5553, 0.8602], ["O", 0.5248, 0.0316, 0.4285], ["O", 0.2944, 0.9673, 0.9569], ["O", 0.9733, 0.6054, 0.8795], ["Ga", 0.7382, 0.7416, 0.773], ["Sr", 0.5415, 0.3485, 0.6111], ["O", 0.9547, 0.928, 0.6563], ["Sr", 0.8315, 0.1014, 0.6188], ["O", 0.626, 0.6236, 0.9889], ["O", 0.685, 0.5396, 0.609], ["Ga", 0.622, 0.8621, 0.593], ["Sr", 0.1207, 0.2861, 0.5945], ["O", 0.1603, 0.9021, 0.8636], ["O", 0.6567, 0.1312, 0.8759], ["Sr", 0.8834, 0.8403, 0.9118], ["Ga", 0.5169, 0.1752, 0.8506], ["O", 0.9005, 0.9911, 0.858], ["Sr", 0.9992, 0.5869, 0.5473], ["O", 0.5903, 0.2679, 0.7289]]}, "definitions": "The barrier for holes is the channel's valence edge less the insulator's, and that for electrons is the insulator's conduction edge less the channel's. By our own rule, the glass's valence edge passes over one filled level for every 20 anions, which in oxides usually puts it 0.2 to 0.7 eV under the highest, and with nitrogen can put it further. Its conduction edge passes over up to as many empty levels that are spread over fewer than ten atoms.", "run_times": ["r²SCAN and HSE06 on the channel's crystal in our DFT code (8 atoms): 26 s on 16 vCPUs (Intel Xeon).", "melt, quench and vibrations of the glass with PET-MAD, 6 runs (108 atoms): 1,003 to 1,596 s each on 4 vCPUs (AMD EPYC, Intel Xeon).", "r²SCAN relaxation of the glass in our DFT code, 6 runs (108 atoms): 214 to 1,415 s each on 16 vCPUs (Intel Xeon).", "levels of the glass in our DFT code, once with HSE06 and twice with dielectric-dependent PBE0, 6 runs (108 atoms): 373 to 773 s each on 16 vCPUs (AMD EPYC, Intel Xeon).", "melt and quench of the insulator on the channel with PET-MAD, 10 runs (230 atoms): 695 to 1,423 s each on 16 vCPUs (AMD EPYC, Intel Xeon).", "r²SCAN relaxation of the stack in our DFT code, 10 runs (230 atoms): 183 to 708 s each on 16 vCPUs (AMD EPYC, Intel Xeon)."]}